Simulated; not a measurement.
{"formula": "Ba4AgZr3O12", "space_group": "Im-3m", "property": "optical response and colour of a metal", "method": {"name": "r²SCAN", "program": "dft", "known_error": "In our tests on 21 metals, its reflectance near 633 nm missed the measured one by 4 percentage points in the median, but by 19 to 28 in copper, TiN and AuAl₂, and in an earlier test by 38 in VN."}, "notes": ["The spectrum is that of independent particles, without local fields or spin–orbit coupling. The free electrons' damping isn't calculated, but taken as 0.1 eV. The transitions between bands are smeared by 0.1 eV, and their lifetimes, which would smooth peaks and dips, are left out.", "A reflectance is a flat surface's at normal incidence, and the colour is that of its mirror reflection in daylight. They and ε are means over polarisations. The film is free-standing and has that mean ε, and the sunlight is AM1.5G. The sphere is far smaller than the wavelength, and a value for a range is a mean over photon energy. The dip is the lowest clear local minimum from 390 to 750 nm, and its place is only rough.", "The lowest plasmon is taken as the first energy at which ε₁ rises through zero with an ε₂ under 2, or under 5 if that zero is sharp. The strongest peak of energy loss can lie far higher."], "caution": "The crystal's structure or ground state is in some doubt; see the notes after the results.", "values": {"unscreened_plasma_energy_of_free_electrons_eV": 2.41, "lowest_plasmon_eV": 1.18, "interband_onset_eV": null, "width_of_clear_window_above_plasmon_eV": 0.27, "reflectance_percent": {"450 nm": 12, "550 nm": 7, "633 nm": 14, "650 nm": 16}, "permittivity_at_633_nm": {"ε1": 1.6, "ε2": 2.5}, "dip_in_reflectance": {"wavelength_nm": 530, "reflectance_percent": 6}, "interband_ε2": {"0.5 eV": 12, "0.75 eV": 5.4, "1 eV": 0.44, "1.25 eV": 0.48, "1.5 eV": 1.6, "2 eV": 2.3, "3 eV": 2.2, "5 eV": 0.32}, "colour_CIELAB": {"L*": 36, "a*": 19, "b*": -9, "C*": 20}, "sunlight_absorbed_by_an_opaque_piece_percent": 75, "daylight_through_a_10_nm_film_percent": 85, "absorption_of_a_small_sphere_in_water_um2_per_um3": {"400 to 700 nm": 10, "700 to 1350 nm": 17}, "mean_interband_ε2_from_800_to_2500_nm": 3.1}, "structure": {"cell": {"a": 8.363}, "sites": [["Ag", "2a", 0, 0, 0], ["Ba", "8c", 0.25, 0.25, 0.25], ["Zr", "6b", 0, 0.5, 0.5], ["O", "12d", 0.25, 0, 0.5], ["O", "12e", 0.2515, 0, 0]], "relaxed_in": "r²SCAN", "starting_structure": "a calculated one from the Alexandria database"}, "ground_state": {"method": "r²SCAN", "program": "dft", "energy_above_hull_meV_per_atom": 63, "magnetic_order": "none"}, "notes_on_the_results": {"notes": ["With the transitions between bands, the lowest plasmon lies at 1.18 eV, where the mean ε₁ rises through zero and ε₂, with the free electrons' part, is 0.84.", "Up to 8 eV, the mean ε₂ of the transitions between bands has local peaks of 4.7 at 1.7 eV, 2.2 at 3.1 eV, 5.4 at 6.1 eV and 6.0 at 6.8 eV. It is already over 1 at 0.3 eV, the lowest energy that is looked at, so no onset is given. But it falls under 1 higher up. Counting only energies below 5 eV, it stays there longest from 3.71 eV, and that stretch ends at 5.26 eV. It stays under 1 from the plasmon up to 1.45 eV, which is a clear window of 0.27 eV.", "Between 0.5 and 5 eV, a small sphere of it in water absorbs with its most prominent peak at 0.98 eV, where its cross-section for each volume is 100 μm² per μm³ and ε is −3.5 + 1.0i. The sphere's plasmon needs ε₁ near −3.5 and a small ε₂.", "The remaining notes are on the crystal's structure and ground state.", "The ground state's Fermi level lies about 0.9 eV below a gap of about 3.0 eV, with 3 holes between them for every 20 atoms.", "By the formula's charges, there are holes on its Ag or its anions, which r²SCAN may spread too far. So the real crystal may have moments or a gap, as most other salts with such holes do in our calculations."]}, "run_times": {"this_property": ["r²SCAN single point with independent-particle optics (20 atoms, 6×6×6 k-mesh, 210 bands, k·p interpolation between the k-points): 97 s on 4 vCPUs (Intel Xeon)."]}}